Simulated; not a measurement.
{"formula": "ZrV2Ga4", "space_group": "I4/mmm", "property": "vacancy", "of": {"defect": "Zr vacancy", "charge": 0}, "method": {"name": "r²SCAN supercell, relaxed in a fixed cell", "program": "dft", "known_error": "In 25 pure metals the vacancy's energy was 0.3 eV from the measured one on average and up to 1.1 eV off; no alloy or metallic compound was checked, and of magnetic compounds only two oxides, whose O vacancies were 0.3 and 0.9 eV too high."}, "notes": ["It is in an antiferromagnetic supercell of 56 atoms that repeats every 10.4 Å.", "In the compound the chemical potential of Zr is at most its element's, and wherever it is lower, the vacancy costs less by as much."], "caution": "The crystal's structure or ground state is in some doubt; see the notes after the results.", "structure": {"cell": {"a": 6.453, "c": 5.219}, "sites": [["Zr", "2a", 0, 0, 0], ["V", "4d", 0, 0.5, 0.25], ["Ga", "8h", 0.3032, 0.3032, 0]], "relaxed_in": "r²SCAN", "starting_structure": "a calculated one from the Materials Project"}, "values": {"formation_energy_with_its_atom_put_in_its_element_eV": 2.28, "the_same_with_no_atom_moved_eV": 3.1, "element_as": "ω-Zr (space group P6/mmm, lower in r²SCAN than its usual form)", "change_of_net_moment_muB": 0.0}, "ground_state": {"method": "r²SCAN", "program": "dft", "energy_above_hull_meV_per_atom": 0, "magnetic_order": "antiferromagnetic"}, "notes_on_the_results": {"notes": ["Relaxing moves the nearest atoms: 12 Ga by between 0.36 Å inwards and 0.05 Å outwards. The distances that shorten by 0.4 Å or more, to under 3.6 Å, are 4 Ga–Ga from 3.91 to 3.41 Å.", "A learned potential (PET-OMat) gave DFT its first guess, and found no other low minimum by pushing the atoms around this vacancy. From the undistorted crystal, DFT reached the same energy.", "The remaining notes are on the crystal's structure and ground state.", "Only some starts reach its moments, and DFT often gives such a metal moments that the real one lacks, so this one's may not be real."]}, "run_times": {"this_property": ["The learned potential PET-OMat, relaxations of a supercell with a vacancy (55 atoms, 1 defect position): 39 s on 16 vCPUs (AMD EPYC).", "r²SCAN relaxation in a fixed cell, 3 runs (3×3×3 k-mesh, spin-polarised): from 71 s to 95 s (both of those: 55 atoms, 5 steps) on 16 vCPUs (AMD EPYC), summing to 4.0 min.", "r²SCAN single point, 3 runs (spin-polarised): from 28 s (14 atoms, 768 k-points) to 2.8 min (55 atoms, 192 k-points) on 16 vCPUs (AMD EPYC), summing to 4.0 min.", "r²SCAN single point (14 atoms, 108 k-points, spin-polarised): 26 s on 4 vCPUs (AMD EPYC).", "Together these used 2.3 vCPU-hours.", "Its runs, timed or not, include those on the perfect crystal, but not any shared ones behind its element's energy."]}}